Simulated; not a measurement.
{"formula": "Ag9Au2Sb", "space_group": "P4/mmm", "property": "orbital make-up of the electronic states", "method": {"name": "r²SCAN, with Löwdin's projections of the states", "program": "our DFT code", "known_error": "In our tests on 61 crystals, our DFT code and VASP agreed within 0.05 eV on a centre and 1 point on a share nine times in ten, but another choice of orbitals often changes a share by 10 to 60% of itself, and typically moves a centre by 0.1 eV, or by 0.3 for an early metal's d and 0.7 for a metal's p."}, "notes": ["Our DFT code projects the states on free atoms' orbitals, made orthogonal by Löwdin's method, and our own script averages over energy, so counts and shares are approximate.", "A shell's centre is the mean energy of the middle 80% of its filled states, over all its element's atoms, and its marks are the means around their 10% and 90% points. Its count includes its share of the bonds, so a formally empty shell has one too.", "Energies are from the Fermi level, and states are counted down to −12 eV, or −17 for Sb 5s and Sb 5p. A shell may have gaps between its marks, so its centre is a mean and needn't be a level. Weight in a distant band can pull a mark far out, and the centre too.", "Densities of states are of both spins, and are converged to about 5%, except beside narrow peaks and in dips. Those at the Fermi level are averaged over about 0.1 eV, so beside a steep edge they take in its tail.", "These states are calculated without spin–orbit coupling, which would split Au 5d and Sb 5p."], "caution": "Some of these results are doubtful; see the notes after them.", "structure": {"cell": {"a": 4.169, "c": 12.413}, "sites": [["Ag", "1a", 0, 0, 0], ["Ag", "2e", 0, 0.5, 0.5], ["Ag", "2g", 0, 0, 0.338], ["Ag", "4i", 0, 0.5, 0.1762], ["Au", "2h", 0.5, 0.5, 0.3391], ["Sb", "1c", 0.5, 0.5, 0]], "relaxed_in": "r²SCAN", "starting_structure": "a calculated one from the Alexandria database"}, "values": {"filled_shells": {"Ag 4d": {"electrons_per_atom": 9.9, "centre_eV": -4.79, "lower_mark_eV": -6.2, "upper_mark_eV": -3.3}, "Au 5d": {"electrons_per_atom": 9.8, "centre_eV": -4.3, "lower_mark_eV": -6.1, "upper_mark_eV": -2.9}, "Sb 5s": {"electrons_per_atom": 1.8, "centre_eV": -9.5, "lower_mark_eV": -11.1, "upper_mark_eV": -2.6}, "Sb 5p": {"electrons_per_atom": 3.9, "centre_eV": -3.54, "lower_mark_eV": -6.6, "upper_mark_eV": -0.6}}, "states_at_the_fermi_level_per_eV_per_atom": 0.29, "mean_states_per_eV_per_atom_in_ranges_from_the_fermi_level": {"−1.5 to 0 eV": 0.27, "−0.3 to 0 eV": 0.26, "0 to 0.3 eV": 0.28, "0 to 1.5 eV": 0.25}, "shares_at_the_fermi_level_percent": {"Sb 5p": 18, "Ag 4d": 12, "Au 5d": 4, "Sb 5s": 1, "the rest": 64}, "states_at_the_fermi_level_per_eV_per_atom_of_its_element": {"Ag 4d": 0.047, "Au 5d": 0.075, "Sb 5s": 0.047, "Sb 5p": 0.61}}, "ground_state": {"method": "r²SCAN", "program": "our DFT code", "energy_above_hull_meV_per_atom": 24, "magnetic_order": "none"}, "notes_on_the_results": {"notes": ["Within 1.5 eV of the Fermi level the density of states, per eV and atom and averaged over about 0.1 eV, is highest (0.30) at −0.55 eV. Within 1.5 eV of the Fermi level it is lowest (0.22) at the upper end of that range.", "The rest of the states lies in shells that aren't named, such as most elements' outer s, or in no orbital, as between the atoms. At the Fermi level it is so large that the named shells are a poor description. Most metals' empty p shells aren't projected on, so their neighbours' counts and shares take in part of that weight."]}, "run_times": {"this_property": ["Our DFT code, r²SCAN single point with density of states (12 atoms, 243 k-points, 1,536-point k-mesh for the density of states): 25 s on 16 vCPUs (AMD EPYC)."]}}